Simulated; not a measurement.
{"formula": "Hf5ZrN4", "space_group": "C2/m", "property": "relaxed structure and formation energy", "method": {"name": "r²SCAN", "program": "dft", "known_error": "On compounds other than oxides and halides in our tests, it missed measured formation enthalpies by 0.06 eV per atom and volumes by 1.6% on average. Its competing phases and elements may have used any of our builds. Put on one zero, their energies agreed within 0.13 meV per atom in nine of ten, but about one magnetic run in fifty ended in another state."}, "notes": ["A learned potential took the relaxation's first steps, and DFT finished it. No distortion of lower symmetry was looked for, except any that an order of spins or orbitals brings, so the crystal may be unstable against one.", "The values with spin–orbit coupling rest on a further run, with no atom moved. All the others leave it out.", "The hull is built from a list of measured and predicted phases of these elements, in the same method. Most of those were relaxed by a learned potential and then loosely by DFT, which in a few left the potential's cell as it was.", "In our tests the cohesive energies of 22 transition metals missed by 0.4 eV per atom on average, and a compound carries its elements' errors in proportion.", "The states at the Fermi level are averaged over about 0.1 eV.", "A label such as Hf1 counts that element's sites, in the structure's order.", "The formation energy is relative to hcp Hf, ω-Zr (lower in r²SCAN than its usual form) and N₂ molecules.", "Our list of phases has no other structure of this formula, so none was compared."], "values": {"formation_energy_eV_per_atom": -1.534, "energy_above_hull_meV_per_atom": 76, "cohesive_energy_eV_per_atom": 7.2, "band_gap_eV": 0.0, "states_at_fermi_level_per_eV_per_atom": 0.42, "unenhanced_sommerfeld_coefficient_mJ_per_K2_per_mol_of_atoms": 1.0, "density_g_per_cm3": 12.33, "volume_Å3_per_atom": 14.0, "magnetic_order": "none", "formation_energy_with_spin_orbit_eV_per_atom": -1.534, "band_gap_with_spin_orbit_eV": 0.0, "states_at_fermi_level_with_spin_orbit_per_eV_per_atom": 0.43, "dimensions_of_bonding": 3, "is_polar": false, "nearest_neighbours_Å": {"Hf–N": 2.23, "Zr–N": 2.25}, "neighbours": {"Hf1": "4 N at 2.27 Å, 10 Hf (4 at 3.21, 2 at 3.23 and 4 at 3.27 Å) and 2 Zr at 3.24 Å", "Hf2": "3 N (1 at 2.23 and 2 at 2.25 Å), 10 Hf at 3.10 to 3.38 Å and 2 Zr at 3.19 Å", "Hf3": "4 N (2 at 2.23, 1 at 2.24 and 1 at 2.26 Å), 10 Hf at 3.10 to 3.38 Å and 2 Zr at 3.15 Å", "Zr": "6 N (2 at 2.25 and 4 at 2.31 Å), 10 Hf (4 at 3.15, 4 at 3.19 and 2 at 3.24 Å) and 2 Zr at 3.23 Å [ZrN₆ octahedron]", "N1": "5 Hf (2 at 2.23, 1 at 2.24 and 2 at 2.25 Å) and 1 Zr at 2.25 Å", "N2": "4 Hf (1 at 2.23, 1 at 2.26 and 2 at 2.27 Å) and 2 Zr at 2.31 Å"}, "lowest_mixture_of_other_formulas": [{"formula": "Hf3N2", "space_group": "R-3m", "share_of_atoms": 0.8, "formation_energy_eV_per_atom": -1.608, "structure_is_from": "the Materials Project"}, {"formula": "Zr2N", "space_group": "P4_2/mnm", "share_of_atoms": 0.12, "formation_energy_eV_per_atom": -1.38, "structure_is_from": "the Materials Project"}, {"formula": "HfZrN2", "space_group": "P6_3/mmc", "share_of_atoms": 0.08, "formation_energy_eV_per_atom": -1.97, "structure_is_from": "Alexandria"}], "energy_above_that_mixture_meV_per_atom": 76}, "structure": {"cell": {"a": 13.781, "b": 3.229, "c": 6.48, "beta": 103.81}, "sites": [["Hf", "2a", 0, 0, 0], ["Hf", "4i", 0.3296, 0, 0.1755], ["Hf", "4i", 0.3351, 0, 0.6572], ["Zr", "2c", 0, 0, 0.5], ["N", "4i", 0.1681, 0, 0.5821], ["N", "4i", 0.4963, 0, 0.2441]], "relaxed_in": "r²SCAN", "before_relaxation": {"source": "a calculated one from the Alexandria database", "space_group": "C2/m", "cell": {"a": 13.822, "b": 3.246, "c": 6.512, "beta": 103.95}, "sites": [["Hf", "2a", 0, 0, 0], ["Hf", "4i", 0.3299, 0, 0.1773], ["Hf", "4i", 0.336, 0, 0.6557], ["Zr", "2c", 0, 0, 0.5], ["N", "4i", 0.1695, 0, 0.584], ["N", "4i", 0.4955, 0, 0.2408]]}}, "notes_on_the_results": {"notes": ["Through its 4 N, Hf1 shares edges with 2 Hf and 2 Zr, and corners with 8 Hf (Hf–N–Hf 90 to 93°) and 4 Zr. Through its 3 N, Hf2 shares edges with 1 Hf and 2 Zr, and corners with 9 Hf (Hf–N–Hf 90 to 179°). Through its 4 N, Hf3 shares edges with 3 Hf and 2 Zr, and corners with 9 Hf (Hf–N–Hf 90 to 179°) and 1 Zr. Through its 6 N, Zr shares edges with 10 Hf and 2 Zr, and corners with 6 Hf.", "No lower state came from starting with parallel or opposed spins."]}, "run_times": {"relaxation_and_ground_state": ["The learned potential PET-MAD, first guess at the structure, which DFT may not use (10 atoms): 16 s on 4 vCPUs (Intel Xeon).", "r²SCAN single point, 4 runs (10 atoms): from 15 s (288 k-points, light settings) to 26 s (270 k-points, light settings) on 4 vCPUs (AMD EPYC), summing to 76 s.", "r²SCAN single point, 10 runs: from 10 s (10 atoms, 270 k-points, spin-polarised, light settings) to 37 s (20 atoms, 144 k-points, spin-polarised, light settings) on 16 vCPUs (AMD EPYC), summing to 3.1 min.", "r²SCAN relaxation, 2 runs (10 atoms): 18 s (288 k-points, 6 steps) and 19 s (648 k-points, 4 steps) on 16 vCPUs (AMD EPYC).", "r²SCAN single point with band energies (10 atoms, 288 k-points, bands at 424 k-points): 15 s on 16 vCPUs (AMD EPYC).", "r²SCAN single point with density of states (10 atoms, 135 k-points, 1,080-point k-mesh for the density of states): 9 s on 16 vCPUs (AMD EPYC).", "r²SCAN+SOC single point with density of states (10 atoms, 135 k-points, 1,080-point k-mesh for the density of states): 46 s on 16 vCPUs (AMD EPYC).", "Together these used 85 vCPU-minutes."]}}